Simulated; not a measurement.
{"formula": "C12H10Cd2N16", "space_group": "P-1", "property": "spin–orbit splittings at the band edges", "method": {"name": "r²SCAN with spin–orbit coupling", "program": "dft", "known_error": "In our tests on 11 semiconductors with no atom heavier than tellurium, r²SCAN's split-off energies were typically 5% under the measured ones (in Carrier and Wei, arXiv:cond-mat/0403409), while its gaps are usually too narrow, and its spin splittings have had only one test against measurement (Sakano et al., arXiv:1205.3005)."}, "notes": ["The bands, and so the gap, were made self-consistent with spin–orbit coupling, with no atom moved.", "The crystal has an inversion, which with time reversal keeps every level twofold, so no band's spins are split.", "Coordinates of k are in the reciprocal axes of the conventional cell.", "The remaining notes are on the crystal's structure and ground state.", "r²SCAN makes azides too stable beside N₂. So an azide can seem stable though the real one would release energy by giving off N₂.", "The gap in r²SCAN+rVV10 is typically 20 to 30% too narrow, by our tests."], "values": {"r²SCAN_gap_without_the_coupling_eV": 1.76, "r²SCAN_gap_with_the_coupling_eV": 1.75, "valence_top_at": "zone-boundary point k = (0, 0.5, 0.5)", "conduction_bottom_at": "near k = (0.38, 0.63, 0.04)", "valence_spin_splitting_meV": 0, "valence_spin_splitting_coefficient_α_eV_Å": 0, "conduction_spin_splitting_meV": 0, "conduction_spin_splitting_coefficient_α_eV_Å": 0}, "structure": {"cell": {"a": 6.53, "b": 7.646, "c": 9.653, "alpha": 81.24, "beta": 88.71, "gamma": 69.08}, "sites": [["Cd", "2i", 0.2088, 0.1064, 0.4472], ["C", "2i", 0.0922, 0.5451, 0.3385], ["C", "2i", 0.1777, 0.4583, 0.2157], ["C", "2i", 0.2027, 0.5697, 0.0932], ["C", "2i", 0.2709, 0.4854, 0.9744], ["C", "2i", 0.287, 0.1909, 0.1097], ["C", "2i", 0.3108, 0.2936, 0.9822], ["N", "2i", 0.0426, 0.449, 0.4467], ["N", "2i", 0.0565, 0.9908, 0.6419], ["N", "2i", 0.1277, 0.9646, 0.7599], ["N", "2i", 0.1936, 0.9437, 0.8732], ["N", "2i", 0.2233, 0.2707, 0.2239], ["N", "2i", 0.4576, 0.4335, 0.6572], ["N", "2i", 0.4699, 0.2936, 0.6207], ["N", "2i", 0.4785, 0.1479, 0.5842], ["H", "2i", 0.0657, 0.6945, 0.3362], ["H", "2i", 0.1658, 0.7202, 0.0902], ["H", "2i", 0.2914, 0.5677, 0.877], ["H", "2i", 0.3193, 0.0401, 0.1198], ["H", "2i", 0.359, 0.2225, 0.8916]], "relaxed_in": "r²SCAN+rVV10", "starting_structure": "a measured one from the Crystallography Open Database"}, "ground_state": {"method": "r²SCAN+rVV10", "program": "dft", "energy_above_hull_meV_per_atom": 335, "magnetic_order": "none"}, "notes_on_the_results": {"notes": ["Without the coupling, neither edge is a threefold level that lies clear of the other bands, so no split-off energy is given.", "The remaining notes are on the crystal's structure and ground state.", "Its volume ends 6% smaller than in the measured structure from which it began. The calculation leaves out thermal and zero-point expansion."]}, "run_times": {"this_property": ["r²SCAN single point, 2 runs (40 atoms): 8 s (24 k-points) and 20 s (96 k-points) on 16 vCPUs (AMD EPYC).", "r²SCAN single point with band energies, 2 runs (40 atoms, 24 k-points): 16 s (bands at 53 k-points) and 21 s (bands at 117 k-points) on 16 vCPUs (AMD EPYC).", "r²SCAN+SOC single point with band energies (40 atoms, 24 k-points, with a search for the band edges over many further k-points): 24 s on 16 vCPUs (AMD EPYC).", "Together these used 24 vCPU-minutes."]}}